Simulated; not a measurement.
{"formula": "Zr2AsPS2", "space_group": "Imm2", "property": "relaxed structure and formation energy", "method": {"name": "r²SCAN", "program": "dft", "known_error": "On compounds other than oxides and halides in our tests, it missed measured formation enthalpies by 0.06 eV per atom and volumes by 1.6% on average. Its competing phases and elements may have used one too. Put on one zero, their energies agreed within 0.13 meV per atom in nine of ten, but about one magnetic run in fifty ended in another state."}, "notes": ["A learned potential took the relaxation's first steps, and DFT finished it. No distortion of lower symmetry was looked for, except any that an order of spins or orbitals brings, so the crystal may be unstable against one.", "The hull is built from a list of measured and predicted phases of these elements, in the same method. Most of those were relaxed by a learned potential and then loosely by DFT, which in a few left the potential's cell as it was.", "In our tests the cohesive energies of 22 transition metals missed by 0.4 eV per atom on average, and a compound carries its elements' errors in proportion.", "The states at the Fermi level are averaged over about 0.1 eV.", "Our list of phases has no other structure of this formula, so none was compared."], "structure": {"cell": {"a": 3.608, "b": 12.44, "c": 5.01}, "sites": [["Zr", "4d", 0, 0.3637, 0], ["As", "2a", 0, 0, 0.2185], ["P", "2a", 0, 0, 0.7526], ["S", "4d", 0, 0.2874, 0.5009]], "relaxed_in": "r²SCAN", "before_relaxation": {"source": "a calculated one from the Open Quantum Materials Database", "space_group": "Imm2", "cell": {"a": 3.593, "b": 12.44, "c": 5.038}, "sites": [["Zr", "4d", 0, 0.3638, 0], ["As", "2a", 0, 0, 0.2174], ["P", "2a", 0, 0, 0.7492], ["S", "4d", 0, 0.2894, 0.5014]]}}, "values": {"formation_energy_eV_per_atom": -1.443, "energy_above_hull_meV_per_atom": 1, "cohesive_energy_eV_per_atom": 5.37, "band_gap_eV": 0.0, "states_at_fermi_level_per_eV_per_atom": 0.17, "unenhanced_sommerfeld_coefficient_mJ_per_K2_per_mol_of_atoms": 0.4, "density_g_per_cm3": 5.21, "volume_Å3_per_atom": 18.74, "magnetic_order": "none", "dimensions_of_bonding": 3, "is_polar": true, "nearest_neighbours_Å": {"As–P": 2.33, "Zr–S": 2.61}, "neighbours": {"Zr": "4 S (2 at 2.61, 1 at 2.67 and 1 at 2.68 Å), 2 P at 2.78 Å, 2 As at 2.85 Å and 1 Zr at 3.39 Å", "As": "2 P at 2.33 and 2.68 Å and 4 Zr at 2.85 Å", "P": "2 As at 2.33 and 2.68 Å and 4 Zr at 2.78 Å", "S": "4 Zr (2 at 2.61, 1 at 2.67 and 1 at 2.68 Å)"}, "lowest_mixture_of_other_formulas": [{"formula": "ZrAsS", "space_group": "Immm", "share_of_atoms": 0.5, "formation_energy_eV_per_atom": -1.415, "structure_is_from": "Alexandria"}, {"formula": "ZrPS", "space_group": "Immm", "share_of_atoms": 0.5, "formation_energy_eV_per_atom": -1.473, "structure_is_from": "Alexandria"}], "energy_above_that_mixture_meV_per_atom": 1}, "notes_on_the_results": {"notes": ["Through its 2 P and 4 S, Zr shares edges with 7 Zr, and corners with 4 Zr (Zr–P/S–Zr 126 to 139°). That count leaves out As.", "The formation energy is relative to ω-Zr (lower in r²SCAN than its usual form), black As (not its usual form), black P (measured enthalpies usually start from red P or else from white P, which lies higher) and orthorhombic S₈.", "No lower state came from starting with parallel spins.", "It has no gap, as the valence and conduction bands overlap, by at least 0.27 eV."]}, "run_times": {"relaxation_and_ground_state": ["The learned potential PET-MAD, first guess at the structure, which DFT may not use (6 atoms): 11 s on 4 vCPUs (AMD EPYC).", "r²SCAN single point, 5 runs (6 atoms): from 8 s (320 k-points, light settings) to 16 s (800 k-points) on 4 vCPUs (AMD EPYC), summing to 58 s.", "r²SCAN relaxation (6 atoms, 320 k-points, 9 steps): 22 s on 4 vCPUs (AMD EPYC).", "r²SCAN single point with band energies, 2 runs (6 atoms, 384 k-points): 12 s (bands at 306 k-points) and 23 s (bands at 1,205 k-points) on 16 vCPUs (AMD EPYC).", "r²SCAN single point with band energies, 2 runs (6 atoms, 384 k-points): 13 s (bands at 54 k-points) and 15 s (bands at 25 k-points) on 4 vCPUs (AMD EPYC).", "Together these used 17 vCPU-minutes."]}}